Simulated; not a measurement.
{"subject": "A step of wet etching: the Si–B bond of SiF₃–BH₃⁻, attacked in water by OH⁻, with 3 further water molecules", "context": "The cluster is a free molecule that stands for one site of boron-doped silicon, with no lattice to hold it. The etchant is met in TMAH, KOH and ammonia baths. Clusters and etchants are crossed systematically, so this needn't be a workable etch, and one step's rate isn't a film's etch rate.", "cluster_smiles": "F[Si:1](F)(F)[BH3-:2]", "etchant_smiles": "[OH-:3]", "numbered_atoms": "1 is the centre, 2 leaves it, and 3 or an atom like it attacks. Protons on N, O, S and halogens are free to move, so the names are of the starting forms.", "total_charge": -2, "method": {"search": "A learned potential (OrbMol-v2), with a correction for the solvent that we fitted to DFT, searched at random for the complexes, intermediates and saddles, with protons passing directly or by way of the other molecules. It kept only paths on which the named etchant breaks the named bond, though a water may bind the centre too, and which leave the cluster's other bonds whole. So an attack by another of the molecules, on another bond or on a capping group may be faster. Most of that search ran on a quicker network that we taught to copy the potential, which then refined the lowest. All structures are closed shells, so no path by way of radicals, or of the solid's own electrons and holes, was searched.", "structures_and_vibrations": "B3LYP-D4 in PySCF, in a C-PCM continuum of water with SMD's radii (but at least 2 Å for metals), then converged the lowest candidates, followed each saddle downhill to both its ends by relaxations in short steps, and gave the vibrations, by differences of its forces. Its basis is def2-SVP on H to F, and def2-TZVP on heavier atoms without the main groups' f functions, with diffuse functions on N, chalcogens and halogens. Every structure, vibration and energy here is from DFT or beyond. ", "energies": "Final energies are single points by PySCF, in the def2-TZVPD basis with density fitting, in SMD's continuum of water at 25 °C, with SMD18's radii for Br and I and at least 2 Å for each metal. Elements past Kr have def2's scalar-relativistic core potentials, and there is no other relativity, no spin–orbit coupling and no counterpoise correction. The second continuum is C-PCM, with 1.2 times the van der Waals radii (1.32 Å for H, and at least 2.4 Å for metals) and no surface tensions. The values in a vacuum are on the same structures. There most ions with two or more negative charges don't bind their last electrons, which only the basis holds in. CCSD(T) is a composite estimate of its basis limit in a vacuum, with ωB97M-V's solvation energy added: Hartree–Fock in quadruple zeta, MP2's correlation extrapolated from triple and quadruple zeta (both by PySCF), and Psi4's DLPNO-CCSD(T) less its local MP2 in triple zeta, with its normal cut-offs, but for a tight one on pairs and looser ones on triples. The bases are jun-cc-pV(n+d)Z for H, B to F and Al to Cl, cc-pwCVnZ for the d block, and aug-cc-pwCVnZ less its highest diffuse shell for the heavier p block, with core potentials from Cu on. The d block's outer cores and the heavier p block's d shells are correlated, and other cores are frozen. On 14 small reactions of ours, the local approximation was 0.014 eV (0.6% of their mean size) from canonical CCSD(T) on average, and at most 0.04 eV (3%), and bound every complex a little too weakly.", "charges_and_bond_orders": "Charges, Wiberg's bond orders (both in intrinsic atomic orbitals) and frontier levels are ωB97M-V's in SMD. Atoms are numbered by their lines in that point's own structure, and angles are in degrees.", "free_energies": "A free energy adds to each method's energy the zero-point and thermal terms of a rigid rotor and harmonic oscillator, with Grimme's free-rotor entropy for soft modes, at 1 mol/L. Each state is the lowest arrangement that was found for it, with no symmetry number or entropy of conformers, so values are for one bond. Changes of conformer and of hydrogen bonds, the moves of protons away from an intermediate's centre or within the reactants' and products' complexes, and a metal's uptake of water are all taken to be fast.", "barriers_and_rates": "The barrier is the largest rise in free energy along the path, from the separate reactants, their complex, or any intermediate that is reached before that rise's top. B3LYP-D4, with estimated thermal terms, judges which minima off the path are so reached. But where such a minimum seemed deep enough to raise the barrier, and its way in lay within about 30 kJ/mol of that top, ωB97M-V at 25 °C settles it for all methods. Every method's barrier is along the path that is lowest by ωB97M-V, which needn't be its own lowest. Rates are Eyring's, with no tunnelling or recrossing. The continuum is that of pure water at 25 °C at every temperature, which is a rough stand-in for a hot or concentrated bath, and its own entropy is counted in the energy. Bringing molecules together costs a gas's entropy here, so a barrier from the separate reactants probably grows too fast with temperature, by roughly 15 kJ/mol in 100 K, and these rates give no reliable activation energy."}, "known_errors": "These calculations missed their check against measurements, in every method. On 31 measured rates of molecules in water, ωB97M-V's barriers are 13 kJ/mol (17%) off on average, which is over a hundredfold in rate. It orders 49 of 53 clearly different pairs of molecules' rates rightly, but its differences are about as far off as the measured ones are large. Against 19 etch rates of Si, Ge and their compounds, each taken as one site's barrier, it's 27 kJ/mol (30%) off, and orders only 16 of 21 clear pairs rightly, so it doesn't predict selectivities. Its 22 activation energies are 30 kJ/mol (51%) too low on average. No molecule tested an oxidation, fluoride's attack on Si, or any bond of Si or Ge but Si–O, and nothing tested HfO₂, ZrO₂, a low-k film or any III–V compound but AlN. Water's own path also runs in such a bath, so a barrier above water's doesn't mean that this etchant slows the step. In our own tests, three new searches in place of the one, with an earlier and less thorough way of following them up, moved 102 barriers by 4 kJ/mol (6%) on average, 13 of them by over 10, and by at most 26. Converging and vibrating the structures again in a triple-zeta basis on every atom moved 21 smaller cases' barriers by 1.2 kJ/mol (1.4%) on average, and by at most 4. The forces leave out the grid's response. Adding it, on a finer grid, moved 34 structures' free energies by 0.3 kJ/mol on average (0.4% of a typical barrier), and by at most 3.", "separate_reactants": {"about": "The zero of every level is the cluster alone at 1 mol/L, and the etchant together with its waters at 1 mol/L, each in the continuum.", "cluster": {"centre": "Si2", "centre's_charge": 1.78, "centre's_neighbours": [{"atoms": "Si2–B1", "group": "BH₃, which leaves", "length_ang": 1.953, "bond_order": 1.0, "charge": -0.82}, {"atoms": "Si2–F3", "group": "F", "length_ang": 1.636, "bond_order": 0.61, "charge": -0.6, "hydrogen_bonds_accepted": 0, "angle_from_the_leaving_atom": 117}, {"atoms": "Si2–F4", "group": "F", "length_ang": 1.636, "bond_order": 0.61, "charge": -0.6, "hydrogen_bonds_accepted": 0, "angle_from_the_leaving_atom": 117}, {"atoms": "Si2–F5", "group": "F", "length_ang": 1.636, "bond_order": 0.61, "charge": -0.6, "hydrogen_bonds_accepted": 0, "angle_from_the_leaving_atom": 117}], "highest_filled_eV": -9.76, "lowest_empty_eV": 0.882}, "etchant_with_its_waters": {"molecules": "OH⁻ + 3 H₂O", "highest_filled_eV": -9.85}}, "mechanism": "associative: the centre takes a new group, and the bond breaks afterwards", "lowest_path_found": [{"point": "the reactants' complex", "molecules": "BSiH₃F₃⁻ + OH⁻ + 3 H₂O", "free_energy_at_25_C_kJ_per_mol": {"ωB97M-V": 40.2, "PBE0-D3(BJ)": 40.5, "r²SCAN-D4": 37.7, "LC-ωPBE-D3(BJ)": 44.4, "CCSD(T)": 41.4, "ωB97M-V in C-PCM": 46.0}, "energy_without_thermal_terms_by_ωB97M-V_kJ_per_mol": -19.2, "centre": "Si2", "centre's_charge": 1.77, "centre's_neighbours": [{"atoms": "Si2–B5", "group": "BH₃, which leaves", "length_ang": 1.954, "bond_order": 0.99, "charge": -0.83}, {"atoms": "Si2–F1", "group": "F", "length_ang": 1.632, "bond_order": 0.62, "charge": -0.6, "hydrogen_bonds_accepted": 0, "angle_from_the_leaving_atom": 118}, {"atoms": "Si2–F3", "group": "F", "length_ang": 1.634, "bond_order": 0.62, "charge": -0.6, "hydrogen_bonds_accepted": 0, "angle_from_the_leaving_atom": 116}, {"atoms": "Si2–F4", "group": "F", "length_ang": 1.638, "bond_order": 0.61, "charge": -0.59, "hydrogen_bonds_accepted": 1, "angle_from_the_leaving_atom": 118}]}, {"point": "saddle 1", "what": "Between the two ends of its descents, Si2–O7 forms.", "unstable_mode_per_cm": "100i", "that_mode_mostly_changes": ["Si2–O7"], "free_energy_at_25_C_kJ_per_mol": {"ωB97M-V": 65.2, "PBE0-D3(BJ)": 70.6, "r²SCAN-D4": 61.9, "LC-ωPBE-D3(BJ)": 72.8, "CCSD(T)": 71.9, "ωB97M-V in C-PCM": 69.1}, "energy_without_thermal_terms_by_ωB97M-V_kJ_per_mol": 3.5, "centre": "Si2", "centre's_charge": 1.73, "centre's_neighbours": [{"atoms": "Si2–B5", "group": "BH₃, which leaves", "length_ang": 1.975, "bond_order": 0.99, "charge": -0.82}, {"atoms": "Si2–F1", "group": "F", "length_ang": 1.668, "bond_order": 0.57, "charge": -0.62, "hydrogen_bonds_accepted": 0, "angle_from_the_leaving_atom": 109}, {"atoms": "Si2–F3", "group": "F", "length_ang": 1.637, "bond_order": 0.61, "charge": -0.6, "hydrogen_bonds_accepted": 0, "angle_from_the_leaving_atom": 123}, {"atoms": "Si2–F4", "group": "F", "length_ang": 1.639, "bond_order": 0.61, "charge": -0.6, "hydrogen_bonds_accepted": 0, "angle_from_the_leaving_atom": 123}, {"atoms": "Si2–O7", "group": "OH", "length_ang": 2.714, "bond_order": 0.12, "charge": -0.93, "hydrogen_bonds_accepted": 2, "angle_from_the_leaving_atom": 86}]}, {"point": "intermediate 1", "what": "an adduct", "molecules": "BSiH₄OF₃²⁻ + 3 H₂O", "free_energy_at_25_C_kJ_per_mol": {"ωB97M-V": 24.8, "PBE0-D3(BJ)": 34.2, "r²SCAN-D4": 28.0, "LC-ωPBE-D3(BJ)": 29.9, "CCSD(T)": 31.8, "ωB97M-V in C-PCM": 28.8}, "energy_without_thermal_terms_by_ωB97M-V_kJ_per_mol": -52.9, "centre": "Si2", "centre's_charge": 1.69, "centre's_neighbours": [{"atoms": "Si2–B5", "group": "BH₃, which leaves", "length_ang": 2.004, "bond_order": 0.94, "charge": -0.87}, {"atoms": "Si2–F1", "group": "F", "length_ang": 1.757, "bond_order": 0.46, "charge": -0.68, "hydrogen_bonds_accepted": 0, "angle_from_the_leaving_atom": 96}, {"atoms": "Si2–F3", "group": "F", "length_ang": 1.857, "bond_order": 0.39, "charge": -0.67, "hydrogen_bonds_accepted": 1, "angle_from_the_leaving_atom": 96}, {"atoms": "Si2–F4", "group": "F", "length_ang": 1.676, "bond_order": 0.57, "charge": -0.62, "hydrogen_bonds_accepted": 0, "angle_from_the_leaving_atom": 121}, {"atoms": "Si2–O9", "group": "OH", "length_ang": 1.718, "bond_order": 0.65, "charge": -0.89, "hydrogen_bonds_accepted": 1, "angle_from_the_leaving_atom": 127}]}, {"point": "saddle 2", "what": "Between the two ends of its descents, H18 moves from O9 to B5.", "unstable_mode_per_cm": "1393i", "that_mode_mostly_changes": ["O9–H18", "B5–H18"], "free_energy_at_25_C_kJ_per_mol": {"ωB97M-V": 114.9, "PBE0-D3(BJ)": 112.7, "r²SCAN-D4": 91.1, "LC-ωPBE-D3(BJ)": 113.4, "CCSD(T)": 119.6, "ωB97M-V in C-PCM": 121.3}, "energy_without_thermal_terms_by_ωB97M-V_kJ_per_mol": 44.1, "centre": "Si2", "centre's_charge": 1.8, "centre's_neighbours": [{"atoms": "Si2–B5", "group": "BH₄, which leaves", "length_ang": 2.052, "bond_order": 0.62, "charge": -0.69}, {"atoms": "Si2–F1", "group": "F", "length_ang": 1.665, "bond_order": 0.57, "charge": -0.62, "hydrogen_bonds_accepted": 0, "angle_from_the_leaving_atom": 117}, {"atoms": "Si2–F3", "group": "F", "length_ang": 1.749, "bond_order": 0.46, "charge": -0.64, "hydrogen_bonds_accepted": 1, "angle_from_the_leaving_atom": 90}, {"atoms": "Si2–F4", "group": "F", "length_ang": 1.73, "bond_order": 0.46, "charge": -0.64, "hydrogen_bonds_accepted": 1, "angle_from_the_leaving_atom": 91}, {"atoms": "Si2–O7", "group": "OH", "length_ang": 1.687, "bond_order": 0.69, "charge": -0.93, "hydrogen_bonds_accepted": 0, "angle_from_the_leaving_atom": 135}], "other_changing_bonds": [{"atoms": "B5–H18", "length_ang": 1.501, "bond_order": 0.43}, {"atoms": "O9–H18", "length_ang": 1.37, "bond_order": 0.29}]}, {"point": "intermediate 2", "what": "an adduct", "molecules": "BSiH₅OF₃⁻ + OH⁻ + 2 H₂O", "free_energy_at_25_C_kJ_per_mol": {"ωB97M-V": 17.5, "PBE0-D3(BJ)": 24.9, "r²SCAN-D4": 6.4, "LC-ωPBE-D3(BJ)": 18.7, "CCSD(T)": 19.9, "ωB97M-V in C-PCM": 22.1}, "energy_without_thermal_terms_by_ωB97M-V_kJ_per_mol": -55.7, "centre": "Si2", "centre's_charge": 1.94, "centre's_neighbours": [{"atoms": "Si2–B5", "group": "BH₄, which leaves", "length_ang": 2.212, "bond_order": 0.31, "charge": -0.37}, {"atoms": "Si2–F1", "group": "F", "length_ang": 1.656, "bond_order": 0.57, "charge": -0.61, "hydrogen_bonds_accepted": 0, "angle_from_the_leaving_atom": 123}, {"atoms": "Si2–F3", "group": "F", "length_ang": 1.682, "bond_order": 0.52, "charge": -0.64, "hydrogen_bonds_accepted": 0, "angle_from_the_leaving_atom": 85}, {"atoms": "Si2–F4", "group": "F", "length_ang": 1.695, "bond_order": 0.5, "charge": -0.62, "hydrogen_bonds_accepted": 1, "angle_from_the_leaving_atom": 84}, {"atoms": "Si2–O7", "group": "OH", "length_ang": 1.643, "bond_order": 0.77, "charge": -0.97, "hydrogen_bonds_accepted": 0, "angle_from_the_leaving_atom": 127}]}, {"point": "saddle 3", "what": "Between the two ends of its descents, H14 moves from O6 to O7.", "unstable_mode_per_cm": "529i", "that_mode_mostly_changes": ["O7–H14", "O6–H14"], "free_energy_at_25_C_kJ_per_mol": {"ωB97M-V": 19.3, "PBE0-D3(BJ)": 23.9, "r²SCAN-D4": 4.2, "LC-ωPBE-D3(BJ)": 19.9, "CCSD(T)": 23.6, "ωB97M-V in C-PCM": 20.7}, "energy_without_thermal_terms_by_ωB97M-V_kJ_per_mol": -47.3, "centre": "Si2", "centre's_charge": 1.93, "centre's_neighbours": [{"atoms": "Si2–B5", "group": "BH₄, which leaves", "length_ang": 2.231, "bond_order": 0.3, "charge": -0.38}, {"atoms": "Si2–F1", "group": "F", "length_ang": 1.692, "bond_order": 0.51, "charge": -0.64, "hydrogen_bonds_accepted": 0, "angle_from_the_leaving_atom": 84}, {"atoms": "Si2–F3", "group": "F", "length_ang": 1.69, "bond_order": 0.51, "charge": -0.64, "hydrogen_bonds_accepted": 0, "angle_from_the_leaving_atom": 84}, {"atoms": "Si2–F4", "group": "F", "length_ang": 1.661, "bond_order": 0.56, "charge": -0.62, "hydrogen_bonds_accepted": 0, "angle_from_the_leaving_atom": 121}, {"atoms": "Si2–O6", "group": "OH", "length_ang": 1.63, "bond_order": 0.8, "charge": -0.99, "hydrogen_bonds_accepted": 1, "angle_from_the_leaving_atom": 128}], "other_changing_bonds": [{"atoms": "O6–H14", "length_ang": 1.142, "bond_order": 0.49}, {"atoms": "O7–H14", "length_ang": 1.297, "bond_order": 0.36}]}, {"point": "intermediate 3", "what": "an adduct", "molecules": "BSiH₄OF₃²⁻ + 3 H₂O", "free_energy_at_25_C_kJ_per_mol": {"ωB97M-V": 2.6, "PBE0-D3(BJ)": 12.0, "r²SCAN-D4": -5.4, "LC-ωPBE-D3(BJ)": 3.8, "CCSD(T)": 6.1, "ωB97M-V in C-PCM": 5.8}, "energy_without_thermal_terms_by_ωB97M-V_kJ_per_mol": -62.0, "centre": "Si2", "centre's_charge": 1.91, "centre's_neighbours": [{"atoms": "Si2–B5", "group": "BH₄, which leaves", "length_ang": 2.265, "bond_order": 0.28, "charge": -0.39}, {"atoms": "Si2–F1", "group": "F", "length_ang": 1.7, "bond_order": 0.5, "charge": -0.64, "hydrogen_bonds_accepted": 0, "angle_from_the_leaving_atom": 83}, {"atoms": "Si2–F3", "group": "F", "length_ang": 1.699, "bond_order": 0.5, "charge": -0.64, "hydrogen_bonds_accepted": 0, "angle_from_the_leaving_atom": 83}, {"atoms": "Si2–F4", "group": "F", "length_ang": 1.665, "bond_order": 0.56, "charge": -0.62, "hydrogen_bonds_accepted": 0, "angle_from_the_leaving_atom": 120}, {"atoms": "Si2–O6", "group": "O", "length_ang": 1.612, "bond_order": 0.87, "charge": -1.04, "hydrogen_bonds_accepted": 3, "angle_from_the_leaving_atom": 127}]}, {"point": "saddle 4", "what": "Between the two ends of its descents, Si2–B5 breaks.", "unstable_mode_per_cm": "98i", "that_mode_mostly_changes": ["Si2–B5"], "free_energy_at_25_C_kJ_per_mol": {"ωB97M-V": 1.6, "PBE0-D3(BJ)": 13.9, "r²SCAN-D4": -4.2, "LC-ωPBE-D3(BJ)": 8.4, "CCSD(T)": 3.1, "ωB97M-V in C-PCM": 4.6}, "energy_without_thermal_terms_by_ωB97M-V_kJ_per_mol": -58.9, "note": "By ωB97M-V, with the thermal terms, it lies under a neighbouring minimum, and so is no barrier from that side.", "centre": "Si2", "centre's_charge": 1.95, "centre's_neighbours": [{"atoms": "Si2–B5", "group": "BH₄, which leaves", "length_ang": 2.538, "bond_order": 0.18, "charge": -0.41}, {"atoms": "Si2–F1", "group": "F", "length_ang": 1.671, "bond_order": 0.55, "charge": -0.62, "hydrogen_bonds_accepted": 0, "angle_from_the_leaving_atom": 78}, {"atoms": "Si2–F3", "group": "F", "length_ang": 1.671, "bond_order": 0.55, "charge": -0.62, "hydrogen_bonds_accepted": 0, "angle_from_the_leaving_atom": 78}, {"atoms": "Si2–F4", "group": "F", "length_ang": 1.668, "bond_order": 0.57, "charge": -0.62, "hydrogen_bonds_accepted": 0, "angle_from_the_leaving_atom": 126}, {"atoms": "Si2–O6", "group": "O", "length_ang": 1.594, "bond_order": 0.9, "charge": -1.05, "hydrogen_bonds_accepted": 3, "angle_from_the_leaving_atom": 123}], "other_imaginary_modes_counted_as_real_per_cm": ["23i"]}, {"point": "the products' complex", "molecules": "SiH₂O₂F₃⁻ + BH₄⁻ + 2 H₂O", "free_energy_at_25_C_kJ_per_mol": {"ωB97M-V": -111.0, "PBE0-D3(BJ)": -92.4, "r²SCAN-D4": -109.5, "LC-ωPBE-D3(BJ)": -100.2, "CCSD(T)": -113.2, "ωB97M-V in C-PCM": -111.4}, "energy_without_thermal_terms_by_ωB97M-V_kJ_per_mol": -179.8, "centre": "Si2", "centre's_charge": 1.99, "centre's_neighbours": [{"atoms": "Si2–B5", "group": "BH₄, which leaves", "length_ang": 5.849, "bond_order": 0, "charge": -0.58}, {"atoms": "Si2–F1", "group": "F", "length_ang": 1.699, "bond_order": 0.5, "charge": -0.66, "hydrogen_bonds_accepted": 0}, {"atoms": "Si2–F3", "group": "F", "length_ang": 1.65, "bond_order": 0.57, "charge": -0.62, "hydrogen_bonds_accepted": 0}, {"atoms": "Si2–F4", "group": "F", "length_ang": 1.725, "bond_order": 0.49, "charge": -0.67, "hydrogen_bonds_accepted": 0}, {"atoms": "Si2–O6", "group": "OH", "length_ang": 1.664, "bond_order": 0.7, "charge": -0.91, "hydrogen_bonds_accepted": 1}, {"atoms": "Si2–O9", "group": "OH", "length_ang": 1.673, "bond_order": 0.7, "charge": -0.93, "hydrogen_bonds_accepted": 0}]}], "barrier": {"at_25_C_kJ_per_mol": {"ωB97M-V": 114.9, "PBE0-D3(BJ)": 112.7, "r²SCAN-D4": 91.1, "LC-ωPBE-D3(BJ)": 113.4, "CCSD(T)": 119.6, "ωB97M-V in C-PCM": 121.3}, "range_over_the_methods_kJ_per_mol": 30.2, "that_range_as_percent_of_ωB97M-V's_barrier": 26, "by_ωB97M-V_it_runs": "from the separate reactants to saddle 2", "its_parts_by_ωB97M-V_kJ_per_mol": {"energy_in_a_vacuum": 321.2, "the_continuum": -277.1, "zero_point_energy": 9.4, "thermal_enthalpy": -6.3, "minus_T_times_entropy": 67.8}, "the_same_rise_by_the_structures'_B3LYP-D4_kJ_per_mol": 125.4}, "rates": [{"celsius": 25, "barrier_by_ωB97M-V_kJ_per_mol": 114.9, "log10_of_the_rate_per_second_with_1_mol_per_L_of_etchant": {"ωB97M-V": -7.3, "PBE0-D3(BJ)": -7.0, "r²SCAN-D4": -3.2, "LC-ωPBE-D3(BJ)": -7.1, "CCSD(T)": -8.2, "ωB97M-V in C-PCM": -8.5}, "log10_of_the_dilute_rate_constant_from_the_separate_reactants_by_ωB97M-V_L_per_mol_s": -7.3}, {"celsius": 80, "barrier_by_ωB97M-V_kJ_per_mol": 126.8, "log10_of_the_rate_per_second_with_1_mol_per_L_of_etchant": {"ωB97M-V": -5.9, "PBE0-D3(BJ)": -5.6, "r²SCAN-D4": -2.4, "LC-ωPBE-D3(BJ)": -5.7, "CCSD(T)": -6.6, "ωB97M-V in C-PCM": -6.8}}], "net_reaction": {"about": "That bond's reaction with the neutral reagent, between separate molecules in the continuum with no explicit water, each at 1 mol/L but for water, which is pure. Against eight measured equilibria, ωB97M-V's net reactions are 28 kJ/mol (109%) too favourable for the four in which HF replaces a borate's OH, and 6 (47%) off on average for the rest.", "smiles": "O + [BH3-][Si](F)(F)F >> O[Si](F)(F)F + [BH4-]", "free_energy_at_25_C_kJ_per_mol": {"ωB97M-V": -49.4, "PBE0-D3(BJ)": -39.8, "r²SCAN-D4": -55.2, "LC-ωPBE-D3(BJ)": -42.0, "CCSD(T)": -54.5, "ωB97M-V in C-PCM": -45.7}, "energy_without_thermal_terms_by_ωB97M-V_kJ_per_mol": -34.8}, "other_saddles_or_held_points": {"about": "These are the structures' own B3LYP-D4 energies, with no thermal terms, above the reactants' complex. None is on the paths above.", "list": [{"between": ["intermediate 3", "intermediate 1"], "is_a_saddle": true, "energy_kJ_per_mol": 97.5, "changing_bonds_ang": ["B–H 1.53", "O–H 1.88", "O–H 1.34"]}]}, "starts_in_the_search": 8123, "doubts": ["With a charge of -2, the continuum's errors are likely to be much larger than usual."], "series": ["SiF₃ bound to a dopant, in which what changes is the group that leaves", "SiF₃–BH₃⁻ with each etchant"], "structures_ang": {"the separate cluster": ["B -0.414 -0.842 -0.609", "Si 0.307 0.628 0.454", "F 0.522 0.365 2.055", "F 1.786 1.196 0.044", "F -0.547 2.022 0.493", "H 0.367 -1.788 -0.513", "H -0.500 -0.452 -1.773", "H -1.520 -1.128 -0.151"], "the reactants' complex": ["F 2.043 -1.177 -0.940", "Si 0.885 -1.915 -0.058", "F 1.249 -3.484 -0.331", "F -0.406 -1.740 -1.051", "B 0.675 -1.391 1.813", "O -0.907 2.067 -0.894", "O -2.064 0.614 0.963", "O -0.813 0.492 -2.974", "O 1.416 2.000 0.300", "H 1.708 -1.706 2.399", "H 0.491 -0.177 1.880", "H -0.296 -2.005 2.253", "H -1.290 2.949 -1.005", "H -1.644 1.198 0.249", "H -1.306 0.171 1.380", "H -0.867 1.140 -2.194", "H -0.691 -0.370 -2.547", "H 0.517 2.062 -0.170", "H 1.301 1.271 0.930"], "saddle 1": ["F 2.487 -1.190 2.078", "Si 1.334 -1.018 0.886", "F 1.118 0.590 1.106", "F 2.376 -1.127 -0.375", "B -0.102 -2.336 1.205", "O -1.075 3.080 -0.215", "O -0.171 -0.200 -1.220", "O -2.213 0.534 0.088", "O 0.859 1.998 -1.959", "H -0.451 -2.867 0.153", "H -1.048 -1.728 1.715", "H 0.338 -3.173 1.998", "H -0.352 2.800 -0.822", "H -1.406 0.168 -0.458", "H -0.255 -0.950 -1.822", "H -1.537 2.233 -0.015", "H -2.134 0.100 0.951", "H 0.484 1.061 -1.710", "H 1.750 2.025 -1.582"], "intermediate 1": ["F 0.494 -0.856 -2.504", "Si -0.433 -1.171 -1.045", "F -1.210 -1.840 0.504", "F -0.990 -2.579 -1.764", "B -1.500 0.524 -1.110", "O 2.602 0.757 0.217", "O -0.669 -0.309 2.683", "O 0.280 1.926 1.224", "O 1.070 -1.431 -0.253", "H -0.729 1.482 -1.285", "H -2.244 0.465 -2.101", "H -2.181 0.724 -0.098", "H 2.858 1.160 -0.626", "H -0.321 0.500 2.247", "H 2.090 -0.057 -0.030", "H -0.302 1.752 0.456", "H 1.159 1.606 0.911", "H 0.940 -1.764 0.647", "H -0.912 -0.889 1.927"], "saddle 2": ["F 1.108 1.850 -2.126", "Si 0.595 0.805 -0.935", "F -0.113 -0.199 -2.179", "F 1.309 1.843 0.250", "B -1.266 1.145 -0.140", "O -0.645 -2.708 -0.937", "O 1.829 -0.314 -0.669", "O 1.340 0.300 2.657", "O -0.442 -1.137 1.236", "H -2.237 0.515 -0.525", "H -1.023 2.007 -0.995", "H -1.390 1.716 0.931", "H -0.586 -2.208 -0.074", "H -0.538 -1.995 -1.593", "H 1.728 -1.122 -1.191", "H 0.677 -0.300 2.214", "H 1.492 0.975 1.971", "H -0.541 -0.048 0.411", "H -1.296 -1.127 1.694"], "intermediate 2": ["F 1.080 -0.080 -2.566", "Si 0.756 0.600 -1.090", "F 1.979 1.733 -1.315", "F -0.683 -0.290 -0.986", "B -0.567 2.357 -0.851", "O -0.611 -3.132 -0.506", "O 1.558 -0.196 0.101", "O 0.342 -1.911 1.606", "O -1.159 -0.010 2.599", "H -1.758 2.214 -0.675", "H -0.286 1.818 -1.945", "H -0.106 3.479 -0.871", "H -0.221 -2.760 0.350", "H -0.764 -2.320 -1.017", "H 1.065 -0.891 0.670", "H 0.977 -2.319 2.211", "H -0.565 -0.750 2.241", "H 0.015 1.741 0.073", "H -1.054 0.717 1.968"], "saddle 3": ["F 0.255 -0.901 -1.757", "Si -0.453 0.495 -1.115", "F -1.192 1.990 -0.847", "F -1.929 -0.264 -1.060", "B 0.276 1.449 -2.995", "O 0.298 0.447 0.331", "O 1.511 -1.477 1.203", "O 0.152 -1.750 3.419", "O -1.092 0.682 2.655", "H 0.952 0.823 -3.787", "H 0.053 2.620 -3.225", "H 0.876 1.405 -1.895", "H -0.822 0.867 -2.891", "H 0.870 -0.481 0.674", "H 1.412 -2.231 0.605", "H -0.450 -2.502 3.319", "H 0.679 -1.713 2.548", "H -0.757 -0.154 3.047", "H -0.637 0.696 1.773"], "intermediate 3": ["F -0.707 -0.694 -1.686", "Si -0.161 0.604 -0.733", "F 0.596 2.035 -0.218", "F -1.515 1.477 -1.156", "B 1.619 0.503 -2.131", "O -0.317 -0.104 0.706", "O 0.260 -2.654 0.932", "O 0.753 0.858 2.882", "O -2.757 -0.392 1.668", "H 2.542 1.289 -2.031", "H 1.730 -0.403 -2.935", "H 0.590 1.143 -2.406", "H 1.491 -0.037 -1.005", "H 0.030 -1.678 0.811", "H -0.192 -3.104 0.204", "H 0.774 1.822 2.797", "H 0.347 0.531 2.013", "H -3.245 -0.913 1.015", "H -1.839 -0.284 1.272"], "saddle 4": ["F -0.581 -0.839 -1.950", "Si -0.531 0.402 -0.832", "F -0.365 2.034 -0.518", "F -2.167 0.636 -1.056", "B 1.322 1.061 -2.436", "O -0.247 -0.314 0.563", "O 0.633 -2.795 0.701", "O 1.076 0.892 2.501", "O -2.299 -0.801 2.186", "H 2.022 2.029 -2.167", "H 1.875 0.183 -3.086", "H 0.260 1.401 -2.950", "H 1.131 0.510 -1.301", "H 0.283 -1.855 0.622", "H -0.158 -3.353 0.676", "H 0.622 1.732 2.662", "H 0.565 0.467 1.747", "H -1.906 -0.783 3.071", "H -1.534 -0.607 1.569"], "the products' complex": ["F -1.722 2.892 -0.831", "Si -0.138 2.690 -0.250", "F -0.327 4.038 0.682", "F 1.471 2.548 0.354", "B -0.056 -3.139 0.218", "O -0.570 1.223 0.406", "O 1.237 -0.459 1.598", "O -1.898 -0.632 -1.148", "O 0.435 2.877 -1.811", "H 1.036 -2.598 -0.019", "H 0.131 -4.329 0.503", "H -0.763 -3.068 -0.800", "H 2.149 -0.290 1.316", "H 0.989 -1.298 1.149", "H -1.456 -1.471 -0.910", "H -0.619 -2.565 1.158", "H 1.400 2.827 -1.869", "H -1.446 0.046 -0.593", "H 0.148 0.708 0.847"]}, "run_times": ["search by a learned potential (OrbMol-v2) plus a model of solvation, 2 runs (11 to 19 atoms): 298 to 1,345 s each on 16 vCPUs (AMD EPYC).", "convergence of saddles, with the descents to their ends, by B3LYP-D4 in C-PCM water, in PySCF, 6 runs (19 atoms): 255 to 585 s each on 8 vCPUs (AMD EPYC, Intel Xeon).", "relaxation of the lowest candidates by B3LYP-D4 in C-PCM water, in PySCF, 6 runs (19 atoms): 27 to 365 s each on 8 vCPUs (AMD EPYC, Intel Xeon).", "vibrations by B3LYP-D4 in C-PCM water, in PySCF, 9 runs (19 atoms): 189 to 421 s each on 16 vCPUs (AMD EPYC, Intel Xeon).", "def2-TZVPD single points in PySCF, in four functionals in SMD water, and in ωB97M-V also in C-PCM and a vacuum, 16 runs (3 to 19 atoms): 18 to 463 s each on 4 vCPUs (AMD EPYC, Intel Xeon).", "search by a learned potential (OrbMol-v2) plus a model of solvation, 4 runs (3 to 8 atoms): 10 to 93 s each on 4 vCPUs (AMD EPYC).", "relaxation of the lowest candidates by B3LYP-D4 in C-PCM water, in PySCF, 5 runs (3 to 11 atoms): 14 to 108 s each on 4 vCPUs (AMD EPYC).", "vibrations by B3LYP-D4 in C-PCM water, in PySCF, 5 runs (3 to 11 atoms): 7 to 101 s each on 4 vCPUs (AMD EPYC)."]}